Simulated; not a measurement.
{"formula": "WOF4", "space_group": "I4", "property": "point defect", "of": {"defect": "N on O's site"}, "method": {"name": "HSE06 supercell at one k-point, with the atoms held where r²SCAN+rVV10 left them after a search in PBEsol, and corrected for its size", "program": "VASP 6.6.1, with our DFT code for the band gap and the permittivities, and pydefect 0.10.1 for the correction", "known_error": "Only two deep acceptors' levels were checked, which were 0.06 and 0.13 eV deeper than measured; it binds localised holes less deeply than our study in r²SCAN, by up to 2 eV in the widest gaps."}, "notes": ["Charges from +3 to −1 were calculated, in a supercell of 60 atoms whose images lie 9.8 Å apart. There, at one mean-value k-point, away from Γ, VASP relaxed 17 defect structures with PBEsol, and then, with r²SCAN+rVV10, the best at each charge that the defect held. A relaxation stops, often at its first step in the second functional, once it is predicted to gain under 4 meV more in the first or 8 meV in the second, and that gain is counted. One that runs out of steps may have up to 50 meV left. The size correction (after Kumagai and Oba) uses a static permittivity of 4.0 to 5.6 by axis.", "In such a compound of W, HSE06's gap may be too wide as well as too narrow, and the levels' depths err with it.", "The remaining notes are on the crystal's structure and ground state.", "In a wide-gap oxide of Ti, V, Nb, Ta, Mo or W, the gap in r²SCAN+rVV10 is typically 0 to 15% below the measured edge of absorption, by our tests.", "With spin–orbit coupling a gap in r²SCAN+rVV10 is usually too narrow, so it needn't be nearer the real one than the gap without."], "caution": "Some of these results are doubtful; see the notes after them.", "structure": {"cell": {"a": 6.317, "c": 3.955}, "sites": [["W", "2a", 0, 0, 0], ["O", "2a", 0, 0, 0.4346], ["F", "8c", 0.0857, 0.2746, 0.9186]], "relaxed_in": "r²SCAN+rVV10", "starting_structure": "a calculated one from the Materials Project"}, "values": {"host_band_gap_eV": 6.28, "stable_charges": [3, 1, 0, -1], "further_charges_may_be_stable": true, "transition_levels": [{"charges": "+3/+1", "above_valence_band_eV": 1.89, "below_conduction_band_eV": 4.39}, {"charges": "+1/0", "above_valence_band_eV": 2.27, "below_conduction_band_eV": 4.01}, {"charges": "0/-1", "above_valence_band_eV": 3.27, "below_conduction_band_eV": 3.01}]}, "ground_state": {"method": "r²SCAN+rVV10", "program": "our DFT code", "energy_above_hull_meV_per_atom": 0, "magnetic_order": "none"}, "notes_on_the_results": {"notes": ["VASP then ran HSE06 on six of the defect's structures and on the perfect cell, with the atoms held. Those are the states that were stable in r²SCAN or might become so, and the hybrid hasn't tested any other charge. The valence-band top is the perfect cell's highest level, moved by r²SCAN's step from its k-point to the true top, and the gap of 6.3 eV is HSE06's by our DFT code. These values leave out spin–orbit coupling, which narrows the ground state's gap by 0.13 eV.", "As the Fermi level rises through the gap, the defect's charge goes from +3 to +1, then 0, then −1. (+3/+1) lies 1.89 eV above the valence-band top and 4.39 eV below the conduction-band bottom. It takes more than one electron at once (negative U), and there the charge +2 lies 0.24 eV higher. (+1/0) lies 2.27 eV above the valence-band top and 4.01 eV below the conduction-band bottom. (0/−1) lies 3.27 eV above the valence-band top and 3.01 eV below the conduction-band bottom.", "Counting from the valence-band top, the study from r²SCAN+rVV10's energies, in the same gap, has (+3/+1) at 1.75 eV; (+1/0) unsettled at 1.94 eV; (0/−1) at 3.73 eV. That study's energy at a charge of 0 isn't plain r²SCAN's, whose self-interaction tends to spread a carrier. The trapped hole's energy is taken from its orbital, as calculated in the same structure without that carrier.", "At a charge of −1, it has 2 W at 1.72 to 2.06 Å, where O had 2 W at 1.72 to 2.24 Å. At a charge of 0, with one unpaired electron and 67% of the atoms' spin on one N, it has 1 W at 1.79 Å, where O had 1 W at 1.72 Å. At a charge of +1, with two unpaired electrons and 79% of the atoms' spin on one N, it has 2 W at 2.03 to 2.32 Å, where O had 2 W at 1.72 to 2.24 Å. At a charge of +3, it has 2 F at 1.34 to 1.56 Å, where O had 1 W at 1.72 Å (of which 1 W is now 3.18 Å away), and lies 0.8 Å off the site, and one W atom has moved 1.1 Å off its site.", "At a charge of 0, HSE06 leaves a force of 1.2 eV/Å, net of any in the perfect cell, on an atom, so that state might gain up to some tenths of an eV by relaxing. With self-interaction taken out, the study in r²SCAN traps a hole 3.73 eV from the valence-band top, at a charge of 0. Methods can differ by half an eV or more on such a carrier, even on one structure.", "At a charge of +3 and +2 at least one starting structure didn't settle, or rearranged the whole cell, and is left out.", "No charge more positive than +3 was calculated, though it may reach one, so a level may be missing. Each charge's spin was chosen at a k-point that splits degenerate levels, and in PBEsol unless another came close there, so a higher one may be the true one. Only the nearest neighbours are listed, so longer bonds may be left out."]}, "run_times": {"this_property": ["Our DFT code, r²SCAN single point, 2 runs (6 atoms): 5 s (108 k-points) and 9 s (500 k-points) on 4 vCPUs (AMD EPYC).", "Our DFT code, r²SCAN single point with band energies, 3 runs (6 atoms, 108 k-points): from 6 s (bands at 59 k-points) to 10 s (bands at 113 k-points) on 4 vCPUs (AMD EPYC), summing to 22 s.", "Our DFT code, HSE06 single point with band energies (6 atoms, 81 k-points, bands at 5 k-points): 18 s on 16 vCPUs (AMD EPYC).", "Our DFT code, r²SCAN single point with band energies (6 atoms, 360 k-points, bands at 4 k-points): 7 s on 4 vCPUs (AMD EPYC).", "Our DFT code, r²SCAN DFPT Γ-point phonons, permittivity and Born charges with their ground state (6 atoms, 108 k-points, further k-points of its own for the field's response): 46 s on 4 vCPUs (Intel Xeon Platinum 8223CL).", "pydefect, finite-size charge corrections, 28 runs: 1 to 4 s each on 4 vCPUs, summing to 66 s.", "Its runs, timed or not, include those on the perfect crystal, and the semilocal search for the defect's structures."]}}